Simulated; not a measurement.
{"series": "Loss of X from AlF2X as a radical, in the gas", "what_changes": "the ligand X", "about": "These values are gathered from the members' own records, and the series may have further members that aren't given here. A pair of members is compared in the methods that have both. The methods disagree on it if two put it in opposite orders, each by more than any stated margin, and it's otherwise too close to tell if one is within that margin. Signs are counted likewise. A percentage is null where the mean size is within the margin. Agreement between methods doesn't show that they're right.", "quantities": [{"quantity": "the reaction's enthalpy at 298 K, in kJ/mol", "methods_and_checks": ["Single points, in Gaussian bases, on PBE0-D3(BJ) structures, with shared vibrational and spin–orbit terms. CCSD(T) is in a triple-zeta basis, with MP2's correction to quadruple zeta. A member may never have been made. The check that follows covers only the members that are marked as within it. On 36 measured main-group bond enthalpies (nearly all to H, halogens or alkyls, and none of them to Ga or In), ωB97M-V is off by a mean of 10 kJ/mol (3.1%), and passes the marks that were set beforehand."], "members": [{"member": "AlHF2 (X = H)", "ωB97M-V": 365.7, "PBE0-D3(BJ)": 339.2, "r²SCAN-D4": 342.0, "ωB97M(2)": 355.3, "CCSD(T)": 360.9}, {"member": "AlMeF2 (X = Me)", "ωB97M-V": 366.4, "PBE0-D3(BJ)": 343.7, "r²SCAN-D4": 330.1, "ωB97M(2)": 355.4, "CCSD(T)": 353.9}, {"member": "AlF3 (X = F)", "ωB97M-V": 644.4, "PBE0-D3(BJ)": 616.8, "r²SCAN-D4": 629.1, "ωB97M(2)": 632.5, "CCSD(T)": 647.5}, {"member": "AlF2Cl (X = Cl)", "ωB97M-V": 491.7, "PBE0-D3(BJ)": 471.9, "r²SCAN-D4": 477.6, "ωB97M(2)": 477.9, "CCSD(T)": 482.6}], "agreement": {"margin": 4.0, "all methods": {"on_each_member's_sign": {"agree": 4, "disagree": 0}, "on_each_pair's_order": {"agree": 5, "disagree": 1}}, "PBE0-D3(BJ) against ωB97M-V": {"on_each_member's_sign": {"agree": 4, "disagree": 0}, "on_each_pair's_order": {"agree": 5, "disagree": 0, "too_close_to_tell": 1}, "mean_difference": -24.2, "mean_absolute_difference_as_percent_of_the_mean_size": 5.2, "mean_absolute_difference_in_changes_between_members_as_percent_of_their_mean_size": 2.8}, "r²SCAN-D4 against ωB97M-V": {"on_each_member's_sign": {"agree": 4, "disagree": 0}, "on_each_pair's_order": {"agree": 5, "disagree": 0, "too_close_to_tell": 1}, "mean_difference": -22.3, "mean_absolute_difference_as_percent_of_the_mean_size": 4.8, "mean_absolute_difference_in_changes_between_members_as_percent_of_their_mean_size": 7.8}, "ωB97M(2) against ωB97M-V": {"on_each_member's_sign": {"agree": 4, "disagree": 0}, "on_each_pair's_order": {"agree": 5, "disagree": 0, "too_close_to_tell": 1}, "mean_difference": -11.8, "mean_absolute_difference_as_percent_of_the_mean_size": 2.5, "mean_absolute_difference_in_changes_between_members_as_percent_of_their_mean_size": 1.2}, "CCSD(T) against ωB97M-V": {"on_each_member's_sign": {"agree": 4, "disagree": 0}, "on_each_pair's_order": {"agree": 5, "disagree": 0, "too_close_to_tell": 1}, "mean_difference": -5.82, "mean_absolute_difference_as_percent_of_the_mean_size": 1.6, "mean_absolute_difference_in_changes_between_members_as_percent_of_their_mean_size": 5.3}}}, {"quantity": "the length of the bond that breaks, in Å", "methods_and_checks": ["Relaxed in PBE0-D3(BJ), in the DFT code. On 33 measured gas-phase bond lengths, PBE0-D3(BJ) is off by a mean of 0.009 Å (0.5%), and passes the marks that were set beforehand."], "members": [{"member": "AlHF2 (X = H)", "PBE0-D3(BJ)": 1.557}, {"member": "AlMeF2 (X = Me)", "PBE0-D3(BJ)": 1.924}, {"member": "AlF3 (X = F)", "PBE0-D3(BJ)": 1.629}, {"member": "AlF2Cl (X = Cl)", "PBE0-D3(BJ)": 2.06}]}]}